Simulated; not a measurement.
{"formula": "Zr3CoRu2", "space_group": "P4/mmm", "property": "magnetic moments under pressure", "method": {"name": "r²SCAN, from cells of slightly less and more volume with the shape and atoms relaxed, at 0 K", "program": "dft", "known_error": "In our tests of r²SCAN on three strongly magnetic metals, the net moment's fall with pressure was within 12% of the measured one in two of them, but three times too small in YFe₂, and in 29 crystals whose d ln m/d ln V was 1 or more, another meta-GGA found no magnetic order in half, and typically differed by a factor of two in the rest."}, "notes": ["The remaining notes are on the crystal's structure and ground state.", "r²SCAN puts the magnetic metals Cr, Fe and Co too low in energy beside many of their compounds, so one that has been made can seem unstable, most of all where that element is among its competing phases.", "r²SCAN can give a metal moments that are too large, or that the real one lacks, and can choose the wrong order."], "values": {"log_moment_slope_with_log_volume": 1.69, "hydrostatic_bulk_modulus_GPa": 168}, "structure": {"cell": {"a": 3.239, "c": 9.767}, "sites": [["Zr", "1a", 0, 0, 0], ["Zr", "2g", 0, 0, 0.3362], ["Co", "1d", 0.5, 0.5, 0.5], ["Ru", "2h", 0.5, 0.5, 0.1673]], "relaxed_in": "r²SCAN", "starting_structure": "a calculated one from the Alexandria database"}, "ground_state": {"method": "r²SCAN", "program": "dft", "energy_above_hull_meV_per_atom": 9, "magnetic_order": "ferromagnetic"}, "notes_on_the_results": {"notes": ["With 2% less and more volume (steps of 0.02 in ln V), and the shape and atoms relaxed, in the same magnetic order, the pressure changes by +3.51 and −3.23 GPa, which is a bulk modulus of 168 GPa. Each 1% of volume changes a by 0.31% and c by 0.37%.", "The integral of the spin density's size, which is 0.36 μB per atom, changes by −3.35% when squeezed and by +3.43% when stretched, so d ln m/d ln V is 1.69. The net moment changes by −0.008 and +0.009 μB per formula unit."]}, "run_times": {"this_property": ["r²SCAN relaxation in a fixed cell, 5 runs (6 atoms, 864 k-points, spin-polarised): from 11 s to 20 s (both of those: 3 steps) on 16 vCPUs, summing to 65 s."]}}